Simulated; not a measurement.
{"formula": "Nb6FeSn2", "space_group": "P-62m", "property": "orbital make-up of the electronic states", "method": {"name": "r²SCAN, with Löwdin's projections of the states", "program": "our DFT code", "known_error": "In our tests on 61 crystals, our DFT code and VASP agreed within 0.05 eV on a centre and 1 point on a share nine times in ten, but another choice of orbitals often changes a share by 10 to 60% of itself, and typically moves a centre by 0.1 eV, or by 0.3 for an early metal's d and 0.7 for a metal's p."}, "notes": ["Our DFT code projects the states on free atoms' orbitals, made orthogonal by Löwdin's method, and our own script averages over energy, so counts and shares are approximate.", "A shell's centre is the mean energy of the middle 80% of its filled states, over all its element's atoms, and its marks are the means around their 10% and 90% points. Its count includes its share of the bonds, so a formally empty shell has one too.", "Energies are from the Fermi level, and states are counted down to −12 eV, or −17 for Nb 4d, Sn 5s and Sn 5p. A shell may have gaps between its marks, so its centre is a mean and needn't be a level. Weight in a distant band can pull a mark far out, and the centre too.", "Densities of states are of both spins, and are converged to about 5%, except beside narrow peaks and in dips. Those at the Fermi level are averaged over about 0.1 eV, so beside a steep edge they take in its tail.", "The rest of the states lies in shells that aren't named, such as most elements' outer s, or in no orbital, as between the atoms. Most metals' empty p shells aren't projected on, so their neighbours' counts and shares take in part of that weight.", "These states are calculated without spin–orbit coupling, which would split Sn 5p.", "The remaining notes are on the crystal's structure and ground state.", "r²SCAN puts the magnetic metals Cr, Fe and Co too low in energy beside many of their compounds, so one that has been made can seem unstable, most of all where that element is among its competing phases.", "r²SCAN can give a metal moments that are too large, or that the real one lacks, and can choose the wrong order."], "structure": {"cell": {"a": 7.45, "c": 3.414}, "sites": [["Nb", "3f", 0.3904, 0, 0], ["Nb", "3g", 0.7572, 0, 0.5], ["Fe", "1a", 0, 0, 0], ["Sn", "2d", "1/3", "2/3", 0.5]], "relaxed_in": "r²SCAN", "starting_structure": "a calculated one from the Alexandria database"}, "values": {"filled_shells": {"Nb 4d": {"electrons_per_atom": 4.3, "centre_eV": -2.02, "lower_mark_eV": -4.3, "upper_mark_eV": -0.5}, "Fe 3d": {"electrons_per_atom": 6.8, "centre_eV": -2.24, "lower_mark_eV": -3.4, "upper_mark_eV": -0.6}, "Sn 5s": {"electrons_per_atom": 1.2, "centre_eV": -8.37, "lower_mark_eV": -9.5, "upper_mark_eV": -4.9}, "Sn 5p": {"electrons_per_atom": 2.8, "centre_eV": -3.25, "lower_mark_eV": -5.2, "upper_mark_eV": -1.2}}, "states_at_the_fermi_level_per_eV_per_atom": 0.62, "mean_states_per_eV_per_atom_in_ranges_from_the_fermi_level": {"−1.5 to 0 eV": 0.99, "−0.3 to 0 eV": 0.73, "0 to 0.3 eV": 0.59, "0 to 1.5 eV": 0.82}, "shares_at_the_fermi_level_percent": {"Nb 4d": 80, "Fe 3d": 13, "Sn 5p": 2, "the rest": 5}, "states_at_the_fermi_level_per_eV_per_atom_of_its_element": {"Nb 4d": 0.75, "Fe 3d": 0.72, "Sn 5s": 0.008, "Sn 5p": 0.068}}, "ground_state": {"method": "r²SCAN", "program": "our DFT code", "energy_above_hull_meV_per_atom": 135, "magnetic_order": "antiferromagnetic"}, "notes_on_the_results": {"notes": ["Within 1.5 eV of the Fermi level the density of states, per eV and atom and averaged over about 0.1 eV, is highest (1.21) at −1.25 eV. Within 1.5 eV of the Fermi level it is lowest (0.55) at +0.30 eV."]}, "run_times": {"this_property": ["Our DFT code, r²SCAN single point with density of states (36 atoms, 108 k-points, 500-point k-mesh for the density of states, spin-polarised): 7.9 min on 16 vCPUs (Intel Xeon)."]}}